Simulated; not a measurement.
{"formula": "C14H10", "space_group": "P2_1", "property": "band gap under pressure", "method": {"name": "r²SCAN+rVV10, from cells of slightly less and more volume with the shape and atoms relaxed, at 0 K", "program": "dft", "known_error": "In our tests of r²SCAN on nine mostly stiff crystals without moments, the gap's dE/d ln V was on average 1.0 eV from the measured one and its dE/dP 7 meV per GPa, though a soft crystal's error per GPa can be many times that."}, "notes": ["Its molecules, chains or layers are only weakly bound to one another, so the modulus, and any slope per GPa, is rough.", "The remaining notes are on the crystal's structure and ground state.", "In a crystal of molecules, the gap in r²SCAN+rVV10 was typically 35 to 45% narrower than by G₀W₀ in our tests."], "values": {"gap_slope_with_pressure_meV_per_GPa": -139, "gap_slope_with_log_volume_eV": 1.5, "least_direct_gap_slope_with_log_volume_eV": 1.5, "hydrostatic_bulk_modulus_GPa": 10.8}, "structure": {"cell": {"a": 8.275, "b": 5.921, "c": 9.253, "beta": 96.74}, "sites": [["C", "2a", 0.0317, -0.009, 0.2318], ["C", "2a", 0.0714, 0.1604, 0.1362], ["C", "2a", 0.0906, 0, 0.3776], ["C", "2a", 0.1671, 0.3393, 0.189], ["C", "2a", 0.19, 0.1792, 0.4346], ["C", "2a", 0.2263, 0.3539, 0.3377], ["C", "2a", 0.2299, 0.0259, 0.6896], ["C", "2a", 0.2548, 0.1941, 0.5867], ["C", "2a", 0.2952, 0.0464, 0.8333], ["C", "2a", 0.322, 0.5425, 0.3916], ["C", "2a", 0.3484, 0.3869, 0.6353], ["C", "2a", 0.3795, 0.5594, 0.5346], ["C", "2a", 0.3871, 0.2374, 0.8806], ["C", "2a", 0.4126, 0.4048, 0.7826], ["H", "2a", 0.0267, 0.1505, 0.0214], ["H", "2a", 0.046, 0.3517, 0.8079], ["H", "2a", 0.0591, 0.8656, 0.4483], ["H", "2a", 0.1589, 0.8768, 0.6569], ["H", "2a", 0.199, 0.4726, 0.1169], ["H", "2a", 0.2733, 0.9147, 0.9102], ["H", "2a", 0.3477, 0.673, 0.3154], ["H", "2a", 0.4366, 0.2542, 0.9938], ["H", "2a", 0.451, 0.7044, 0.575], ["H", "2a", 0.4847, 0.553, 0.8161]], "relaxed_in": "r²SCAN+rVV10", "starting_structure": "a measured one from the Crystallography Open Database"}, "ground_state": {"method": "r²SCAN+rVV10", "program": "dft", "energy_above_hull_meV_per_atom": 138, "band_gap_eV": 2.96, "magnetic_order": "none"}, "notes_on_the_results": {"notes": ["With 2% less and more volume (steps of 0.02 in ln V), and the shape and atoms relaxed, the pressure changes by +0.23 and −0.20 GPa, which is a bulk modulus of 10.8 GPa. Each 1% of volume changes a by 0.36%, b by 0.35% and c by 0.30%, and the angles too.", "The r²SCAN+rVV10 gap changes by −30 meV when squeezed and by +30 meV when stretched, so dE/d ln V is 1.50 eV and dE/dP is −139.0 meV per GPa.", "The gap stays direct, so the least direct gap has nearly the same slope.", "The remaining notes are on the crystal's structure and ground state.", "Its volume ends 7% smaller than in the measured structure from which it began. The calculation leaves out thermal and zero-point expansion."]}, "run_times": {"this_property": ["r²SCAN+rVV10 relaxation in a fixed cell, 9 runs (48 atoms, 96 k-points): from 24 s (4 steps) to 79 s (5 steps) on 16 vCPUs, summing to 6.7 min.", "r²SCAN+rVV10 single point with band energies, 3 runs (48 atoms, 24 k-points, bands at 35 k-points): 12 to 17 s each on 16 vCPUs (Intel Xeon), summing to 44 s.", "Together these used 2.0 vCPU-hours."]}}